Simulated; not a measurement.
{"formula": "PbSbO2Br", "space_group": "Cmcm", "property": "orbital make-up of the electronic states", "method": {"name": "r²SCAN, with Löwdin's projections of the states", "program": "our DFT code", "known_error": "In our tests on 61 crystals, our DFT code and VASP agreed within 0.05 eV on a centre and 1 point on a share nine times in ten, but another choice of orbitals often changes a share by 10 to 60% of itself, and typically moves a centre by 0.1 eV, or by 0.3 for an early metal's d and 0.7 for a metal's p."}, "notes": ["Our DFT code projects the states on free atoms' orbitals, made orthogonal by Löwdin's method, and our own script averages over energy, so counts and shares are approximate.", "A shell's centre is the mean energy of the middle 80% of its filled states, over all its element's atoms, and its marks are the means around their 10% and 90% points. Its count includes its share of the bonds, so a formally empty shell has one too.", "What a shell has below the lowest energy that is counted, as in the 2s bands of N, O and F, is left out, so its count can be short.", "Energies are from the valence-band top, and states are counted down to −12 eV, or −17 for Pb 6s and Sb 5s. A shell may have gaps between its marks, so its centre is a mean and needn't be a level. Weight in a distant band can pull a mark far out, and the centre too.", "The shares of the highest filled and the lowest empty state are means over any states that are degenerate with them. Those within 0.3 eV can differ, since a flatter band nearby can outweigh that state.", "The rest of the states lies in shells that aren't named, such as most elements' outer s, or in no orbital, as between the atoms.", "These states are calculated without spin–orbit coupling, which would split Br 4p, Pb 6p and Sb 5p.", "The remaining notes are on the crystal's structure and ground state.", "The gap in r²SCAN is typically 20 to 30% too narrow, by our tests.", "With spin–orbit coupling a gap in r²SCAN is usually too narrow, so it needn't be nearer the real one than the gap without."], "structure": {"cell": {"a": 5.694, "b": 12.879, "c": 5.503}, "sites": [["Pb", "4c", 0, 0.1112, 0.25], ["Sb", "4c", 0, 0.4249, 0.25], ["O", "8e", 0.2757, 0, 0], ["Br", "4c", 0, 0.7561, 0.25]], "relaxed_in": "r²SCAN", "starting_structure": "a calculated one from the Materials Project"}, "values": {"filled_shells": {"Pb 6s": {"electrons_per_atom": 1.9, "centre_eV": -6.12, "lower_mark_eV": -8.0, "upper_mark_eV": -1.1}, "Pb 6p": {"electrons_per_atom": 1.0, "centre_eV": -3.25, "lower_mark_eV": -5.1, "upper_mark_eV": -1.7}, "Sb 5s": {"electrons_per_atom": 1.6, "centre_eV": -6.45, "lower_mark_eV": -9.4, "upper_mark_eV": -0.4}, "Sb 5p": {"electrons_per_atom": 1.6, "centre_eV": -3.61, "lower_mark_eV": -5.5, "upper_mark_eV": -0.7}, "O 2p": {"electrons_per_atom": 5.0, "centre_eV": -3.37, "lower_mark_eV": -6.9, "upper_mark_eV": -1.3}, "Br 4p": {"electrons_per_atom": 5.5, "centre_eV": -1.84, "lower_mark_eV": -3.6, "upper_mark_eV": -0.8}}, "shares_within_0.3_eV_of_the_valence_band_top_percent": {"O 2p": 38, "Br 4p": 23, "Sb 5s": 18, "Sb 5p": 12, "Pb 6s": 5, "Pb 6p": 1, "the rest": 2}, "shares_within_0.3_eV_of_the_conduction_band_bottom_percent": {"Pb 6p": 50, "Sb 5p": 24, "Sb 5s": 3, "O 2p": 3, "Br 4p": 1, "the rest": 18}, "shares_of_the_highest_filled_state_percent": {"O 2p": 48, "Sb 5s": 22, "Br 4p": 10, "Pb 6s": 8, "Sb 5p": 6, "Pb 6p": 2, "the rest": 4}, "shares_of_the_lowest_empty_state_percent": {"Pb 6p": 52, "Sb 5p": 25, "Sb 5s": 2, "O 2p": 1, "the rest": 20}}, "ground_state": {"method": "r²SCAN", "program": "our DFT code", "energy_above_hull_meV_per_atom": 0, "magnetic_order": "none"}, "run_times": {"this_property": ["Our DFT code, r²SCAN single point with density of states (10 atoms, 5×5×5 k-mesh, 1,210-point k-mesh for the density of states): 11 s on 16 vCPUs (AMD EPYC)."]}}